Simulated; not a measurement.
{"formula": "C2H18N8O8P2", "space_group": "P-1", "property": "lattice thermal conductivity", "of": {"temperature_K": 300}, "method": {"name": "harmonic phonons by finite displacements in r²SCAN+rVV10", "program": "Our DFT code for the forces and phonopy 4.13 for the interpolation, with our own scripts for the force constants and sums", "known_error": "In our tests of r²SCAN, 11 of 136 crystals with a measured structure had an imaginary mode, and in 7 crystals whose lowest mode was at 20i to 73i cm⁻¹, VASP's lay within 9 cm⁻¹ of it."}, "notes": ["The remaining notes are on the crystal's structure and ground state.", "The gap in r²SCAN+rVV10 is typically 20 to 30% too narrow, by our tests."], "caution": "Some of these results are doubtful; see the notes after them.", "values": {"conductivity_W_per_m_K": null}, "structure": {"cell": {"a": 6.736, "b": 6.649, "c": 7.363, "alpha": 84.74, "beta": 80.24, "gamma": 81.77}, "sites": [["C", "2i", 0.0567, 0.2425, 0.4457], ["H", "1a", 0, 0, 0], ["H", "1d", 0.5, 0, 0], ["H", "2i", 0.0752, 0.2329, 0.7211], ["H", "2i", 0.0888, 0.2382, 0.1655], ["H", "2i", 0.22, 0.7055, 0.6319], ["H", "2i", 0.221, 0.7159, 0.3945], ["H", "2i", 0.3142, 0.2156, 0.26], ["H", "2i", 0.4119, 0.3314, 0.6163], ["H", "2i", 0.4132, 0.086, 0.6369], ["H", "2i", 0.444, 0.488, 0.8447], ["P", "2i", 0.2874, 0.7487, 0.9995], ["O", "2i", 0.0572, 0.8239, 0.0336], ["O", "2i", 0.3086, 0.5829, 0.8544], ["O", "2i", 0.3624, 0.6537, 0.1741], ["O", "2i", 0.4071, 0.9213, 0.9067], ["N", "2i", 0.1536, 0.2425, 0.5897], ["N", "2i", 0.1608, 0.2318, 0.2765], ["N", "2i", 0.1454, 0.7494, 0.5231], ["N", "2i", 0.3668, 0.2147, 0.5606]], "relaxed_in": "r²SCAN+rVV10", "starting_structure": "a calculated one from the Materials Project"}, "ground_state": {"method": "r²SCAN+rVV10", "program": "our DFT code", "energy_above_hull_meV_per_atom": 96, "magnetic_order": "none"}, "notes_on_the_results": {"notes": ["No conductivity was calculated, since the Boltzmann equation needs every phonon to be real.", "There are imaginary modes at 8 of the 8 wavevectors that were calculated. The lowest calculated mode is 727i cm⁻¹ at Γ. It has 72% of its kinetic energy on H and 19% on P. H moves furthest. So the crystal would distort at 0 K, unless zero-point motion prevents it. Heat can make such a structure stable, which harmonic phonons can't show."]}, "run_times": {"this_property": ["Our DFT code, r²SCAN+rVV10 single point, 533 runs: from 4 s (38 atoms, 32 k-points) to 63 s (76 atoms, 16 k-points) on 16 vCPUs, summing to 2.0 h.", "Our DFT code, r²SCAN DFPT permittivity and Born charges with their ground state (38 atoms, 36 k-points, further k-points of its own for the field's response): 18 s on 16 vCPUs (AMD EPYC).", "phonopy, phonon spectrum and thermal properties from given force constants (38 atoms): 77 s on 4 vCPUs (Intel Xeon).", "phonopy, phonon density of states from given force constants (38 atoms): 20 s on 4 vCPUs (Intel Xeon).", "Together these used 32 vCPU-hours."]}}